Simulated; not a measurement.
{"formula": "BeTe", "space_group": "P4_2/mnm", "property": "elastic stiffness", "method": {"name": "r²SCAN, from the stresses under strains of about 1% with the atoms relaxed, at 0 K", "program": "dft", "known_error": "In our tests of r²SCAN on semiconductors and insulators without moments, the bulk modulus was typically 6% from the measured one (167 crystals), and the shear modulus 4%, mostly too high (57)."}, "notes": ["The constants are the independent ones, in Voigt's notation, with x along a and y in the plane of a and b.", "The first three moduli are a polycrystal's, as Hill's means of Reuss's and Voigt's bounds, and they give the sound speeds and the Debye temperature. The hydrostatic bulk modulus is a single crystal's, in the limit of zero pressure. The minimum conductivity is Cahill's estimate of what vibrations alone would carry in the same solid fully disordered, at high temperature, and isn't the crystal's.", "An elastically stable crystal can still have unstable vibrations.", "The values leave out spin–orbit coupling.", "The remaining notes are on the crystal's structure and ground state.", "The gap in r²SCAN is typically 20 to 30% too narrow, by our tests.", "With spin–orbit coupling a gap in r²SCAN is usually too narrow, so it needn't be nearer the real one than the gap without."], "structure": {"cell": {"a": 6.883, "c": 4.013}, "sites": [["Be", "4f", 0.1694, 0.1694, 0], ["Te", "4g", 0.1902, 0.8098, 0]], "relaxed_in": "r²SCAN", "starting_structure": "a calculated one from the Alexandria database"}, "values": {"bulk_modulus_GPa": 53.6, "shear_modulus_GPa": 26.4, "young_modulus_GPa": 68.1, "poisson_ratio": 0.29, "elastically_stable": true, "elastic_constants_GPa": {"C11": 74.2, "C12": 47.7, "C13": 30.4, "C33": 121, "C44": 35.0, "C66": 20.1}, "density_g_per_cm3": 4.77, "hydrostatic_bulk_modulus_GPa": 53.2, "bulk_modulus_bounds_GPa": [53.2, 54.0], "shear_modulus_bounds_GPa": [24.1, 28.7], "universal_anisotropy_index": 0.98, "bulk_over_shear_modulus": 2.03, "young_moduli_along_x_y_z_GPa": [42.4, 42.4, 106], "linear_compressibilities_along_x_y_z_per_TPa": [7.02, 7.02, 4.74], "longitudinal_sound_speed_km_per_s": 4.31, "transverse_sound_speed_km_per_s": 2.35, "mean_sound_speed_km_per_s": 2.62, "debye_temperature_K": 272, "minimum_lattice_thermal_conductivity_W_per_m_K": 0.61}, "measured": ["Measured on BeTe (zinc blende (B3), F-43m): bulk modulus 66.8 GPa (powder, 300 K).", "Measured on BeTe (F-43m): bulk modulus 66.8 GPa.", "Measured on BeTe (zincblende, F-43m): density 5.09 g/cm³ (calculated density).", "Measured on BeTe (F-43m): density 5.09 g/cm³.", "Measured on BeTe (zincblende, F-43m): density 5.09 g/cm³ (calculated (X-ray) density)."], "ground_state": {"method": "r²SCAN", "program": "dft", "energy_above_hull_meV_per_atom": 70, "magnetic_order": "none"}, "notes_on_the_results": {"notes": ["The remaining notes are on the crystal's structure and ground state.", "The crystal lies 70 meV per atom above another structure of this formula, one from the Materials Project in space group F-43m."]}, "run_times": {"this_property": ["r²SCAN relaxation in a fixed cell for the elastic constants, 5 runs (8 atoms, 90 k-points): from 13 s (3 steps) to 30 s (4 steps) on 4 vCPUs (Intel Xeon), summing to 1.8 min."]}}